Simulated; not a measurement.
{"formula": "CaAlB3O7", "space_group": "Cmme", "property": "large polarons", "method": {"name": "r²SCAN, by Fröhlich's model and Feynman's solution of it, from the band masses, the Born charges and the vibrations at Γ", "program": "dft", "known_error": "In our tests on six simple semiconductors and halides, the electrons' coupling lay within 20% of the value that follows from measurements in five (listed by Devreese, arXiv:cond-mat/0004497) and was half of it in CuCl (whose measured phonon we took from memory), and holes, edges of d or f bands and compounds of Pb, Bi or Po weren't tested."}, "notes": ["Masses are in electron masses, at the polar phonons' energy from each band edge, and α is the Fröhlich coupling. The model leaves out short-range forces, which can trap a carrier whatever its α.", "Here k is in the reciprocal vectors of the cell that is given.", "The remaining notes are on the crystal's structure and ground state.", "The gap in r²SCAN is typically 20 to 30% too narrow, by our tests."], "structure": {"cell": {"a": 7.958, "b": 11.718, "c": 4.368}, "sites": [["Ca", "4e", 0.25, 0.25, 0], ["Al", "4c", 0, 0, 0], ["B", "4b", 0.25, 0, 0.5], ["B", "8m", 0, 0.1367, 0.4578], ["O", "4g", 0, 0.25, 0.329], ["O", "8m", 0, 0.1313, 0.7762], ["O", "16o", 0.1465, 0.073, 0.3]], "relaxed_in": "r²SCAN", "starting_structure": "a measured one from the Crystallography Open Database"}, "values": {"electron_frohlich_coupling": 3.32, "electron_polaron_binding_meV": 275, "electron_polaron_mass_m_e": 2.0, "hole_frohlich_coupling": null, "hole_polaron_binding_meV": null, "hole_polaron_mass_m_e": null, "mean_longitudinal_polar_phonon_meV": 79}, "ground_state": {"method": "r²SCAN", "program": "dft", "energy_above_hull_meV_per_atom": 0, "magnetic_order": "none"}, "notes_on_the_results": {"notes": ["ε∞ is 3.00 and ε₀ is 11.1, and 1/ε∞ − 1/ε₀, as a mean over directions, is 0.242. The longitudinal polar modes that screen most lie between 26 and 166 meV. One mean stands for them only roughly.", "Electrons, at Γ: the conductivity mass is 0.93, and α uses ⟨√m⟩² = 0.96. Summed over the polar modes, α is 3.32, and with a mean phonon of 79 meV the length √(ħ/2mω) is 7.1 Å. The polaron is bound by 275 meV, and its mass is 2.0.", "Holes, at Γ: the conductivity mass is 1.8, and α uses ⟨√m⟩² = 2.6. Summed over the polar modes, α is 5.31, and with a mean phonon of 81 meV the length √(ħ/2mω) is 4.3 Å. The polaron is bound by 464 meV, and its mass is 130. With the band's anisotropy, the coupling is taken to add to the polaron's mass as α = 9.23 would in a round band. By direction and band, the masses run from about 0.59 to 12 or more, so one mass stands for them only roughly. The polaron's mass is unsure, since at so strong a coupling it rises steeply with any error in α, and the carrier may trap itself. None of these numbers for the holes counts as a value, since in r²SCAN another valley at a point near k = (0, 0.51, 0.5), or a flat stretch of the band, lies within 0.05 eV of their edge, and the model leaves that out."]}, "run_times": {"this_property": ["r²SCAN DFPT Γ-point phonons, permittivity and Born charges with their ground state (24 atoms, 54 k-points, 54-point k-mesh for the density and further k-points of its own for the field's response): 28 s on 16 vCPUs (AMD EPYC).", "r²SCAN single point with band energies (24 atoms, 54 k-points, bands at 56 k-points): 7 s on 16 vCPUs (AMD EPYC).", "r²SCAN single point with band energies, 2 runs (24 atoms, 54 k-points, bands at 16 k-points): 12 s each on 4 vCPUs (AMD EPYC).", "Together these used 11 vCPU-minutes."]}}